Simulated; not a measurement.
{"material": "Pm-3m NiAl(110) on P6₃/mmc Hf(10-11)", "family": "joints between two conductors", "design": {"substrate": "Hf", "film": "NiAl", "fit": 1}, "method": "One abrupt interface between two stoichiometric slabs in vacuum, at 0 K, with the film strained to the substrate. Indices are on the axes of each space group's standard setting. Each crystal was relaxed beforehand in r²SCAN+rVV10 in VASP. The learned potential PET-MAD ranked its faces and endings, and with D3 chose the arrangement, and but for magnetic metals and some other magnets set the film's thinning and inner displacements and each slab's far face, which DFT holds as they are. r²SCAN+rVV10 in our DFT code (PAW, 480 eV, dipole correction) relaxed up to 6 Å on each side of the interface, and the same atoms of each slab alone, for up to three pairs of endings. The values are those of the pair with the highest work of separation less the cost of its two cuts, which is the potential's less what the bare slabs gain in DFT.", "check_against_measurements": {"summary": "The works were compared with published values for 30 pairs. The 6 pairs of solid elements, whose values rest on estimated surface energies, were 0.27 J/m² off (root mean square), but the 24 of a metal on a carbide, nitride or boride, mostly measured as liquid drops and then raised by 28% (the median by which the solid metals' calculated surface energies exceed their liquids' measured surface tensions), were 1.3 J/m² too high on average, and their differences hardly beat predicting none (1.15 against 1.26 J/m²). The work functions of 41 faces, nearly all of elements, were 0.31 eV off, and 0.11 eV too low on average. Works between other compounds, and the distance, are unchecked. About a fifth of the library was added after this comparison: most of its magnets, ordered alloys and semimetals, every crystal of over 24 atoms, and those with Pr, Nd or a noble gas.", "properties": {"work of separation": {"bar": "missed, with an error in a change of 1.18 J/m², against a bar of 0.45 and 1.44 for predicting no change", "least_change_taken_as_resolved": "1.45 J/m²"}, "contact potential": {"bar": "missed, with an error in a change of 0.41 eV, against a bar of 0.30 and 0.82 for predicting no change", "least_change_taken_as_resolved": "0.45 eV"}}}, "warnings": ["Nothing tests how far the two crystals would react in time, or whether this interface could be grown. Other faces, endings or oxygen contents can give very different values."], "substrate": {"formula": "Hf", "space_group": "P6_3/mmc", "lattice_lengths_A": [3.183, 3.183, 5.022], "face": "(10-11)", "cells_in_the_ending": 1, "outer_planes_before_relaxing": "Hf, Hf at 0.4 Å, Hf at 2.4 Å, Hf at 2.8 Å", "bare_work_function_eV": 4.02}, "film": {"formula": "NiAl", "space_group": "Pm-3m", "lattice_lengths_A": [2.857, 2.857, 2.857], "face": "(110)", "cells_in_the_ending": 1, "outer_planes_before_relaxing": "NiAl, NiAl at 2.0 Å", "on_the_relaxed_bare_face": "each element's outermost atom lies at a depth of 0.0 Å for Al and 0.2 Å for Ni", "note": "The lattice lengths are the unstrained crystal's, and the bare levels the strained film's.", "bare_work_function_eV": 4.93}, "fit": "8 cells of NiAl(110) on 5 of Hf(10-11), with [1-1-1] along [4-51-3], in 91.2 Å² and 146 atoms; the film is strained by +0.2% and −1.5% in the plane and +0.2% along its normal", "values": {"work_of_separation_J_per_m2": 3.74, "shortest_distance_across_A": 2.47, "contact_potential_eV": 0.91}, "standard_errors": {}, "definitions": {"work_of_separation_J_per_m2": "The energy to part the interface into two relaxed slabs, with the film still strained.", "shortest_distance_across_A": "The shortest distance between an atom of the substrate and one of the film.", "contact_potential_eV": "The film's work function less the substrate's, on the bare faces that join."}, "search": ["the learned potential PET-MAD, with D3's dispersion, relaxed 32 placings, and has a work of separation of 3.82 J/m² for this one", "Hf ends, before relaxing and in one cell of its face, in Hf, Hf at 0.4 Å, Hf at 2.4 Å, Hf at 2.8 Å", "NiAl ends, before relaxing and in one cell of its face, in NiAl, NiAl at 2.0 Å"], "other_endings": [], "bonding": "shortest distance across 2.47 Å (Ni–Hf, the film's atom first); contacts within 1.17 times their covalent radii and 0.7 Å of both atoms' shortest: Ni–Hf 11.0 per nm² at 2.47–2.87 Å, Al–Hf 21.9 per nm² at 2.83–3.26 Å", "structure": {"cell_A": [[-7.957, -5.729, 0.0], [7.957, -5.729, 0.0], [0.0, 0.0, 35.84]], "symbols": "Hf Hf Hf Hf Hf Hf Hf Hf Hf Hf Hf Hf Hf Hf Hf Hf Hf Hf Hf Hf Hf Hf Hf Hf Hf Hf Hf Hf Hf Hf Hf Hf Hf Hf Hf Hf Hf Hf Hf Hf Hf Hf Hf Hf Hf Hf Hf Hf Hf Hf Ni Al Ni Al Ni Al Ni Al Ni Al Ni Al Ni Al Ni Al Ni Al Ni Al Ni Al Ni Al Ni Al Ni Al Ni Al Ni Al Ni Al Ni Al Ni Al Ni Al Ni Al Ni Al Ni Al Ni Al Ni Al Ni Al Ni Al Ni Al Ni Al Ni Al Ni Al Ni Al Ni Al Ni Al Ni Al Ni Al Ni Al Ni Al Ni Al Ni Al Ni Al Ni Al Ni Al Ni Al Ni Al Ni Al Ni Al Ni Al", "substrate_atoms": 50, "positions_from_the_learned_potential_A": [[-4.77, -4.57, 6.74], [3.18, -7.15, 7.11], [-3.18, -3.3, 8.99], [4.77, -5.93, 9.47], [3.18, -7.72, 11.48], [-3.18, -4.64, 11.88], [4.76, -6.37, 13.94], [3.19, -9.09, 14.25], [-3.16, -5.09, 16.37], [4.76, -7.82, 16.56], [-1.59, -4.57, 6.74], [-1.6, -1.42, 7.11], [0.0, -3.3, 8.99], [-0.0, -0.21, 9.47], [-1.59, -1.99, 11.48], [-0.0, -4.64, 11.88], [-0.0, -0.68, 13.9], [-1.57, -3.35, 14.27], [0.01, -5.12, 16.42], [-0.05, -2.0, 16.61], [1.59, -4.57, 6.74], [1.59, -1.42, 7.11], [3.19, -3.3, 8.99], [-4.78, -5.93, 9.47], [1.59, -1.99, 11.48], [3.18, -4.64, 11.88], [-4.77, -6.43, 13.96], [1.61, -3.34, 14.37], [3.19, -5.18, 16.61], [-4.77, -7.69, 16.79], [0.0, -10.3, 6.74], [-0.0, -7.15, 7.11], [1.59, -9.03, 8.99], [1.59, -5.93, 9.47], [0.0, -7.72, 11.48], [-6.37, -4.64, 11.88], [1.61, -6.37, 13.94], [-0.01, -9.08, 14.27], [-6.37, -5.09, 16.37], [1.61, -7.82, 16.56], [4.78, -4.57, 6.74], [-3.19, -7.15, 7.11], [-1.59, -9.03, 8.99], [-1.59, -5.93, 9.47], [-3.18, -7.72, 11.48], [6.37, -4.64, 11.88], [-1.59, -6.4, 13.9], [-3.21, -9.07, 14.36], [6.36, -5.11, 16.4], [-1.53, -7.74, 16.6], [1.23, -4.97, 28.94], [3.22, -3.54, 29.1], [3.22, -4.97, 26.97], [1.23, -3.54, 27.02], [1.23, -4.97, 25.0], [3.22, -3.54, 24.99], [3.22, -5.0, 23.04], [1.22, -3.54, 23.0], [1.22, -4.95, 20.98], [3.22, -3.57, 21.14], [3.23, -4.87, 19.18], [1.23, -3.55, 18.81], [-2.75, -7.83, 28.94], [-0.76, -6.4, 29.1], [-0.76, -7.84, 26.97], [-2.74, -6.4, 27.02], [-2.74, -7.84, 25.0], [-0.76, -6.4, 24.99], [-0.75, -7.84, 22.96], [-2.74, -6.4, 22.98], [-2.73, -7.86, 20.98], [-0.76, -6.39, 20.95], [-0.65, -7.82, 18.99], [-2.78, -6.48, 18.91], [1.23, -2.11, 28.94], [-4.73, -6.4, 29.1], [-4.73, -7.84, 26.97], [-6.72, -6.4, 27.02], [1.23, -2.11, 25.0], [-4.73, -6.4, 24.99], [-4.73, -7.81, 23.02], [-6.73, -6.4, 22.98], [1.22, -2.13, 20.98], [-4.73, -6.36, 20.98], [-4.73, -7.96, 19.28], [-6.68, -6.49, 18.91], [-2.75, -2.11, 28.94], [-0.76, -0.67, 29.1], [-0.76, -2.11, 26.97], [5.21, -6.4, 27.02], [-2.74, -2.11, 25.0], [-0.76, -0.67, 24.99], [-0.76, -2.1, 22.97], [5.22, -6.4, 22.98], [-2.75, -2.09, 20.96], [-0.75, -0.66, 20.95], [-0.85, -2.11, 19.02], [5.21, -6.31, 18.92], [-2.75, -4.97, 28.94], [-0.76, -3.54, 29.1], [-0.76, -4.97, 26.97], [-2.74, -3.54, 27.02], [-2.74, -4.97, 25.0], [-0.76, -3.54, 24.99], [-0.76, -4.97, 22.97], [-2.75, -3.54, 22.97], [-2.75, -4.98, 20.95], [-0.77, -3.55, 20.95], [-0.85, -4.97, 18.9], [-2.79, -3.56, 18.96], [-6.72, -4.97, 28.94], [-4.73, -3.54, 29.1], [-4.73, -4.97, 26.97], [1.23, -9.27, 27.02], [-6.72, -4.97, 25.0], [-4.73, -3.54, 24.99], [-4.73, -4.96, 22.96], [1.24, -9.27, 22.97], [-6.72, -4.99, 20.95], [-4.73, -3.54, 20.91], [-4.74, -5.01, 18.76], [1.28, -9.28, 18.97], [5.21, -4.97, 28.94], [-0.76, -9.27, 29.1], [-0.76, -10.7, 26.97], [-2.74, -9.27, 27.02], [5.21, -4.97, 25.0], [-0.76, -9.27, 24.99], [-0.75, -10.7, 22.96], [-2.73, -9.27, 23.0], [5.23, -4.95, 20.98], [-0.74, -9.28, 20.94], [-0.66, -10.71, 18.87], [-2.73, -9.28, 18.83], [1.23, -7.83, 28.94], [3.22, -6.4, 29.1], [3.22, -7.84, 26.97], [1.23, -6.4, 27.02], [1.23, -7.84, 25.0], [3.22, -6.4, 24.99], [3.22, -7.84, 22.96], [1.23, -6.4, 22.98], [1.24, -7.81, 20.96], [3.22, -6.41, 20.99], [3.22, -7.73, 18.89], [1.24, -6.3, 18.92]], "relaxed_positions_A": [[-4.77, -4.57, 6.74], [3.18, -7.15, 7.11], [-3.18, -3.3, 8.99], [4.77, -5.93, 9.47], [3.18, -7.72, 11.48], [-3.18, -4.64, 11.88], [4.76, -6.38, 13.93], [3.19, -9.05, 14.24], [-3.18, -5.1, 16.37], [4.76, -7.83, 16.57], [-1.59, -4.57, 6.74], [-1.6, -1.42, 7.11], [0.0, -3.3, 8.99], [-0.0, -0.21, 9.47], [-1.59, -1.99, 11.48], [0.0, -4.64, 11.88], [-0.0, -0.67, 13.92], [-1.58, -3.31, 14.26], [0.01, -5.11, 16.42], [-0.05, -1.99, 16.63], [1.59, -4.57, 6.74], [1.59, -1.42, 7.11], [3.19, -3.3, 8.99], [-4.78, -5.93, 9.47], [1.59, -1.99, 11.48], [3.18, -4.64, 11.88], [-4.77, -6.43, 13.96], [1.6, -3.32, 14.36], [3.19, -5.22, 16.61], [-4.76, -7.69, 16.79], [0.0, -10.3, 6.74], [-0.0, -7.15, 7.11], [1.59, -9.03, 8.99], [1.59, -5.93, 9.47], [0.0, -7.72, 11.48], [-6.37, -4.64, 11.88], [1.6, -6.38, 13.93], [-0.0, -9.04, 14.25], [-6.37, -5.1, 16.37], [1.61, -7.84, 16.57], [4.78, -4.57, 6.74], [-3.19, -7.15, 7.11], [-1.59, -9.03, 8.99], [-1.59, -5.93, 9.47], [-3.18, -7.72, 11.48], [6.37, -4.64, 11.88], [-1.59, -6.4, 13.92], [-3.19, -9.05, 14.35], [6.37, -5.1, 16.41], [-1.53, -7.72, 16.62], [1.23, -4.98, 28.97], [3.22, -3.55, 29.12], [3.22, -4.98, 26.99], [1.23, -3.55, 27.04], [1.23, -4.98, 25.02], [3.22, -3.55, 25.01], [3.22, -5.01, 23.06], [1.22, -3.55, 23.01], [1.21, -4.96, 20.99], [3.22, -3.58, 21.15], [3.22, -4.89, 19.16], [1.2, -3.57, 18.85], [-2.75, -7.85, 28.97], [-0.76, -6.41, 29.12], [-0.76, -7.85, 26.99], [-2.75, -6.41, 27.04], [-2.75, -7.85, 25.02], [-0.76, -6.41, 25.01], [-0.76, -7.85, 22.97], [-2.74, -6.41, 22.99], [-2.72, -7.88, 20.97], [-0.77, -6.4, 20.96], [-0.67, -7.84, 18.99], [-2.82, -6.49, 18.92], [1.23, -2.12, 28.97], [-4.74, -6.41, 29.12], [-4.74, -7.85, 26.99], [-6.73, -6.41, 27.04], [1.23, -2.12, 25.02], [-4.74, -6.41, 25.01], [-4.74, -7.82, 23.05], [-6.73, -6.41, 22.98], [1.2, -2.15, 20.97], [-4.74, -6.4, 20.97], [-4.74, -8.02, 19.25], [-6.66, -6.5, 18.92], [-2.75, -2.12, 28.97], [-0.76, -0.69, 29.12], [-0.76, -2.12, 26.99], [5.21, -6.41, 27.04], [-2.75, -2.12, 25.02], [-0.76, -0.69, 25.01], [-0.76, -2.12, 22.98], [5.21, -6.42, 22.99], [-2.77, -2.09, 20.95], [-0.75, -0.67, 20.95], [-0.85, -2.12, 19.01], [5.21, -6.31, 18.92], [-2.75, -4.98, 28.97], [-0.76, -3.55, 29.12], [-0.76, -4.98, 26.99], [-2.75, -3.55, 27.04], [-2.75, -4.98, 25.02], [-0.76, -3.55, 25.01], [-0.75, -4.98, 22.99], [-2.75, -3.55, 22.98], [-2.77, -5.0, 20.94], [-0.78, -3.57, 20.96], [-0.87, -4.99, 18.87], [-2.79, -3.56, 18.97], [-6.73, -4.98, 28.97], [-4.74, -3.55, 29.12], [-4.74, -4.98, 26.99], [1.23, -9.28, 27.04], [-6.73, -4.98, 25.02], [-4.74, -3.55, 25.01], [-4.74, -4.98, 22.96], [1.23, -9.28, 22.98], [-6.71, -5.01, 20.93], [-4.74, -3.55, 20.92], [-4.75, -4.99, 18.73], [1.27, -9.29, 18.98], [5.21, -4.98, 28.97], [-0.76, -9.28, 29.12], [-0.76, -10.71, 26.99], [-2.75, -9.28, 27.04], [5.21, -4.98, 25.02], [-0.76, -9.28, 25.01], [-0.77, -10.71, 22.98], [-2.74, -9.28, 23.01], [5.22, -4.96, 20.99], [-0.74, -9.3, 20.95], [-0.65, -10.73, 18.85], [-2.73, -9.3, 18.85], [1.23, -7.85, 28.97], [3.22, -6.41, 29.12], [3.22, -7.85, 26.99], [1.23, -6.41, 27.04], [1.23, -7.85, 25.02], [3.22, -6.41, 25.01], [3.22, -7.86, 22.96], [1.22, -6.42, 22.99], [1.24, -7.81, 20.95], [3.22, -6.41, 21.0], [3.21, -7.71, 18.88], [1.22, -6.3, 18.92]], "largest_force_eV_per_A": 0.016}, "run_times": ["structure search with the learned potential PET-MAD and D3 (146 atoms): 178 s on 16 vCPUs (AMD EPYC).", "r²SCAN+rVV10 relaxation of a slab in our DFT code, 3 runs (50 to 146 atoms): 49 to 506 s each on 16 vCPUs (AMD EPYC, Intel Xeon).", "r²SCAN+rVV10 single point of a slab in our DFT code, 3 runs (50 to 146 atoms): 44 to 585 s each on 16 vCPUs (AMD EPYC, Intel Xeon)."]}